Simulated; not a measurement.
{"formula": "K2Mn3Se4", "space_group": "Ibam", "property": "electric field gradients and quadrupole couplings", "method": {"name": "r²SCAN+rVV10", "program": "dft", "known_error": "In our tests on 74 crystals, none a known magnet or with a U, 83 quadrupole couplings lay typically 10% from the measured ones, but small ones can be far off, and in four salts with nearly degenerate d orbitals Fe's Mössbauer splittings were mostly 1.6 to 3 times too large."}, "notes": ["The gradients are for atoms at rest. Vzz is the tensor's principal value of largest size. A coupling is the size of eQVzz/h, for the isotope's tabulated quadrupole moment Q (Stone, IAEA, INDC(NDS)-0833, 2021). A site's number counts its element's sites in the structure's order.", "The gradients are those of the magnetic state, whose order, uneven filling of the orbitals or slight distortion can give a site a gradient or an asymmetry that the structure's symmetry forbids. Where it makes a site's atoms differ, the largest is given. An NQR line leaves out the hyperfine field of that order, which would split it.", "The remaining notes are on the crystal's structure and ground state.", "Without a U, the gap in r²SCAN+rVV10 of a compound with moments on an open d shell can be several times too narrow.", "r²SCAN+rVV10 can choose the wrong magnetic order, or give one to a crystal that really has none."], "structure": {"cell": {"a": 5.877, "b": 11.5, "c": 13.718}, "sites": [["K", "8j", 0.2375, 0.3766, 0], ["Mn", "4a", 0, 0, 0.25], ["Mn", "8g", 0, 0.2604, 0.25], ["Se", "16k", 0.2318, 0.1303, 0.141]], "relaxed_in": "r²SCAN+rVV10", "starting_structure": "a guess, made by putting other elements into another crystal's structure, and relaxing or resizing it with learned potentials"}, "values": {"sites": {"K": {"Vzz_1e21_V_per_m2": 0.38, "asymmetry": 0.15, "isotope": "39K", "quadrupole_coupling_size_MHz": 0.551, "highest_NQR_line_MHz": 0.276}, "Mn1": {"Vzz_1e21_V_per_m2": -1.52, "asymmetry": 0.3, "Vzz_axis": "along b", "isotope": "55Mn", "quadrupole_coupling_size_MHz": 12.1, "highest_NQR_line_MHz": 3.57}, "Mn2": {"Vzz_1e21_V_per_m2": -1.43, "asymmetry": 0.23, "Vzz_axis": "at 34° to its shortest bond (to Se)", "isotope": "55Mn", "quadrupole_coupling_size_MHz": 11.4, "highest_NQR_line_MHz": 3.39}, "Se": {"Vzz_1e21_V_per_m2": -6.37, "asymmetry": 0.15}}}, "ground_state": {"method": "r²SCAN+rVV10", "program": "dft", "energy_above_hull_meV_per_atom": 0, "magnetic_order": "antiferromagnetic"}, "notes_on_the_results": {"notes": ["By Löwdin's projections, Mn1's d orbitals hold 5.42 electrons, and dxy + dx²−y² − (dxz + dyz)/2 − dz² is −0.03, with z along the axis of Vzz; Mn2's d orbitals hold 5.48 electrons, and dxy + dx²−y² − (dxz + dyz)/2 − dz² is 0.00, with z along the axis of Vzz. These counts move charge from anions to cations, so they compare only between sites with like neighbours, and to about 0.03 electron. A positive imbalance makes Vzz more positive, but uneven p orbitals, which aren't counted, often outweigh it."]}, "run_times": {"this_property": ["r²SCAN+rVV10 single point with electric field gradients (18 atoms, 128 k-points, spin-polarised): 99 s on 16 vCPUs (Intel Xeon).", "r²SCAN+rVV10 single point (18 atoms, 128 k-points, spin-polarised): 95 s on 16 vCPUs (Intel Xeon).", "Together these used 52 vCPU-minutes."]}}